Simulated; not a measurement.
{"material": "amorphous Si₅₅K₃₀P₁₅ oxide", "nominal_atomic_percent": {"K": 11.43, "O": 61.9, "P": 5.71, "Si": 20.95}, "how_its_cells_were_made": "The learned potential PET-MAD-S 1.6 cooled 6 melts of about 101 atoms (starting temperature 3500 to 4400 K) at 78 to 98 K/ps, with its pressure corrected to DFT's, to 45% of their starting temperature, and then to 300 K in a few ps. VASP, in r²SCAN+rVV10 without spin, then relaxed each glass's atoms and volume at 0 K. Springs kept the hot anions from pairing. So fast a quench leaves more disorder than a real glass has, and the composition may really crystallise or unmix.", "cell": "Number 4 of 6. One cell's values scatter about the glass's.", "atoms_in_the_cell": {"K": 12, "O": 63, "P": 6, "Si": 21}, "structure": {"method": "A learned potential's quench, last relaxed in r²SCAN+rVV10 by our DFT code.", "cubic_cell_side_angstrom": 11.804, "positions_angstrom": {"K": [[6.17, 4.17, 3.26], [0.6, 11.64, 7.92], [4.29, 7.11, 5.29], [10.35, 7.58, 9.64], [9.17, 10.45, 11.41], [2.68, 2.88, 5.36], [4.73, 11.72, 5.68], [0.72, 5.21, 0.54], [0.25, 8.33, 1.69], [2.57, 7.67, 8.97], [9.07, 6.1, 2.98], [5.89, 8.54, 9.48]], "O": [[11.48, 0.42, 5.19], [5.02, 6.75, 1.03], [9.43, 1.63, 6.35], [5.54, 4.25, 11.71], [2.29, 0.23, 5.0], [0.56, 4.36, 7.78], [11.5, 3.07, 5.6], [1.12, 1.43, 0.43], [8.15, 1.44, 2.04], [3.83, 3.74, 9.71], [7.65, 5.87, 0.22], [9.43, 8.98, 4.38], [7.49, 5.86, 7.27], [0.28, 10.68, 0.33], [9.29, 6.81, 5.73], [2.54, 7.2, 1.33], [6.53, 5.43, 9.61], [10.02, 1.96, 3.73], [1.95, 2.4, 8.34], [8.31, 11.02, 5.52], [0.65, 9.93, 4.5], [5.07, 11.57, 3.01], [9.84, 7.31, 0.7], [6.9, 1.59, 7.13], [7.1, 10.03, 3.54], [8.56, 11.45, 7.88], [0.92, 7.56, 4.34], [11.32, 8.51, 6.2], [0.09, 5.58, 3.11], [6.82, 11.07, 1.16], [6.1, 6.79, 3.46], [4.93, 6.55, 7.79], [10.58, 0.85, 1.29], [5.74, 1.7, 1.31], [0.8, 3.7, 10.19], [8.08, 8.2, 10.68], [8.0, 3.62, 10.95], [3.37, 0.86, 1.39], [2.27, 5.4, 4.54], [9.45, 11.24, 3.12], [11.1, 10.27, 9.81], [8.73, 1.93, 9.0], [3.89, 8.19, 11.12], [1.79, 10.62, 10.0], [9.83, 4.68, 7.04], [5.16, 9.06, 2.19], [0.03, 5.67, 5.64], [0.74, 11.8, 2.73], [3.09, 3.3, 0.4], [3.37, 5.76, 11.28], [8.16, 4.53, 4.93], [4.39, 2.25, 3.59], [7.7, 1.02, 11.3], [6.57, 10.04, 7.13], [5.75, 3.97, 7.51], [7.39, 8.04, 1.47], [11.31, 2.18, 8.48], [3.19, 1.34, 10.49], [4.35, 1.76, 8.01], [0.69, 8.49, 10.89], [8.95, 9.14, 7.01], [2.01, 8.73, 6.35], [6.25, 2.3, 9.57]], "P": [[0.58, 3.13, 8.84], [7.99, 10.37, 6.91], [0.89, 5.9, 4.32], [3.65, 7.13, 0.34], [0.87, 8.7, 5.41], [0.57, 9.97, 10.58]], "Si": [[4.57, 1.23, 2.42], [5.99, 10.39, 2.41], [10.59, 1.78, 5.24], [5.95, 7.59, 2.12], [6.91, 4.86, 11.06], [2.7, 1.72, 0.2], [8.46, 1.28, 7.56], [9.74, 8.3, 5.82], [8.57, 5.36, 6.18], [6.08, 5.52, 8.03], [0.31, 0.25, 1.18], [9.59, 0.96, 2.55], [11.32, 4.4, 6.53], [3.32, 2.29, 9.19], [7.06, 0.88, 0.98], [8.57, 10.31, 4.06], [3.99, 4.27, 11.24], [0.96, 11.59, 4.34], [5.83, 2.46, 8.02], [8.32, 7.42, 0.23], [7.72, 2.23, 10.23]]}}, "density": {"method": "The volume that VASP's r²SCAN+rVV10 gave after the learned potential's quench.", "known_error": "It was 4% from the measured density (root mean square) in 45 oxide glasses and dense films.", "g_per_cm3": 2.27}, "thermal_conductivity": {"method": "Calculated by the harmonic theory of Allen and Feldman, in r²SCAN+rVV10 without spin, by our plane-wave PAW DFT code. That relaxed the cell's atoms again at its volume, to 0.003 eV/Å, and found its force constants by perturbation theory, at 500 eV and Γ. They were interpolated to 4×4×4 wavevectors, with the long-ranged forces of the Born charges. A mode's diffusivity sums its couplings to the others by the heat flux, and we gave that sum's delta function a Gaussian's standard deviation of 1.3 meV, which is four spacings of the lower half of the modes. The modes have Bose–Einstein statistics, and the structure is frozen at every temperature. Anharmonicity, the long free paths of sound waves, any electrons' heat and a film's interfaces are left out.", "known_error": "It usually reads low, and it failed its check on films. For about 55 bulk oxide glasses at room temperature, it gave a median 0.8 of the measured value, and 0.65 to 1.1 for eight in ten. About a quarter of those were measured as diffusivities, which we multiplied by our own heat capacities. For 19 oxide and nitride films the median was 0.8 too, but that range was 0.5 to 1.6, and it predicted the changes between one laboratory's films no better than assuming none. In–Zn and In–Ga–Zn oxides read 0.45 to 0.75, and no oxide of Hf or Zr could be checked. Other temperatures are nearly unchecked, and the cold values can be much lower still, as Si₃N₄'s was at 100 K.", "cautions": ["Some of these results are doubtful; see the notes after them."], "at_300_k_w_per_m_k": 0.582, "along_x_y_and_z_at_300_k_w_per_m_k": [0.567, 0.624, 0.556], "by_temperature_w_per_m_k": {"100 K": 0.342, "150 K": 0.436, "200 K": 0.5, "250 K": 0.546, "300 K": 0.582, "400 K": 0.633, "500 K": 0.667, "600 K": 0.689}, "notes_on_the_results": {"cautions": ["In this cell, some interpolated modes away from Γ are imaginary, and are left out."]}}, "dielectric_response": {"method": "Perturbation theory in r²SCAN+rVV10 by our DFT code, on a shifted 2×2×2 mesh, with the ions' part from the harmonic modes at Γ. One soft mode can dominate that part in a cell.", "known_error": "These weren't themselves checked against measurements. In 356 oxide cells both constants were a median 2% above those of a method in VASP, whose static constant erred by about 25% against measured oxides. That one was 1.6 to 1.8 times too high for five of nine films with much La or Zr, and only 0.4 to 0.6 of the four highest measured constants, those of Nb₂O₅, SrTa₂O₆, LaLuO₃ and a bismuth borate.", "electronic_dielectric_constant": 2.16, "static_dielectric_constant": 6.12, "mean_born_charges_e": {"K": 1.17, "O": -1.56, "P": 3.19, "Si": 3.11}}, "run_times": ["r²SCAN+rVV10 relaxation, perturbation theory with a field and Allen–Feldman sums in our DFT code (102 atoms): 563 s on 16 vCPUs (AMD EPYC)."]}